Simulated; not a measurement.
{"formula": "Cu2Sb", "space_group": "P4/nmm", "property": "orbital make-up of the electronic states", "method": {"name": "r²SCAN, with Löwdin's projections of the states", "program": "our DFT code", "known_error": "In our tests on 61 crystals, our DFT code and VASP agreed within 0.05 eV on a centre and 1 point on a share nine times in ten, but another choice of orbitals often changes a share by 10 to 60% of itself, and typically moves a centre by 0.1 eV, or by 0.3 for an early metal's d and 0.7 for a metal's p."}, "notes": ["Our DFT code projects the states on free atoms' orbitals, made orthogonal by Löwdin's method, and our own script averages over energy, so counts and shares are approximate.", "A shell's centre is the mean energy of the middle 80% of its filled states, over all its element's atoms, and its marks are the means around their 10% and 90% points. Its count includes its share of the bonds, so a formally empty shell has one too.", "Energies are from the Fermi level, and states are counted down to −12 eV, or −17 for Sb 5s and Sb 5p. A shell may have gaps between its marks, so its centre is a mean and needn't be a level. Weight in a distant band can pull a mark far out, and the centre too.", "Densities of states are of both spins, and are converged to about 5%, except beside narrow peaks and in dips. Those at the Fermi level are averaged over about 0.1 eV, so beside a steep edge they take in its tail.", "The rest of the states lies in shells that aren't named, such as most elements' outer s, or in no orbital, as between the atoms. Most metals' empty p shells aren't projected on, so their neighbours' counts and shares take in part of that weight.", "These states are calculated without spin–orbit coupling, which would split Sb 5p."], "values": {"filled_shells": {"Cu 3d": {"electrons_per_atom": 9.8, "centre_eV": -3.38, "lower_mark_eV": -4.7, "upper_mark_eV": -2.3}, "Sb 5s": {"electrons_per_atom": 1.8, "centre_eV": -9.69, "lower_mark_eV": -11.7, "upper_mark_eV": -3.1}, "Sb 5p": {"electrons_per_atom": 3.8, "centre_eV": -3.83, "lower_mark_eV": -6.7, "upper_mark_eV": -0.8}}, "states_at_the_fermi_level_per_eV_per_atom": 0.27, "mean_states_per_eV_per_atom_in_ranges_from_the_fermi_level": {"−1.5 to 0 eV": 0.38, "−0.3 to 0 eV": 0.28, "0 to 0.3 eV": 0.28, "0 to 1.5 eV": 0.27}, "shares_at_the_fermi_level_percent": {"Sb 5p": 57, "Cu 3d": 24, "Sb 5s": 4, "the rest": 16}, "states_at_the_fermi_level_per_eV_per_atom_of_its_element": {"Cu 3d": 0.097, "Sb 5s": 0.029, "Sb 5p": 0.47}}, "structure": {"origin_choice": 2, "cell": {"a": 3.999, "c": 6.057}, "sites": [["Cu", "2a", 0.75, 0.25, 0], ["Cu", "2c", 0.25, 0.25, 0.2654], ["Sb", "2c", 0.25, 0.25, 0.7016]], "relaxed_in": "r²SCAN", "starting_structure": "a measured one from the Crystallography Open Database"}, "ground_state": {"method": "r²SCAN", "program": "our DFT code", "energy_above_hull_meV_per_atom": 31, "magnetic_order": "none"}, "notes_on_the_results": {"notes": ["Within 1.5 eV of the Fermi level the density of states, per eV and atom and averaged over about 0.1 eV, is highest (0.54) at the lower end of that range. Within 1.5 eV of the Fermi level it is lowest (0.17) at the upper end of that range."]}, "run_times": {"this_property": ["Our DFT code, r²SCAN single point with density of states (6 atoms, 486 k-points, 3,179-point k-mesh for the density of states): 30 s on 4 vCPUs (AMD EPYC)."]}}